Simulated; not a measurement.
{"formula": "SrMg8Ga4", "space_group": "I4/mmm", "property": "electric field gradients and quadrupole couplings", "method": {"name": "r²SCAN", "program": "dft", "known_error": "In our tests on 74 crystals, 83 quadrupole couplings of various elements lay typically 10% from the measured ones, and within 25% four times in five, though small ones can be far off."}, "notes": ["The gradients are for atoms at rest. Vzz is the tensor's principal value of largest size. A coupling is the size of eQVzz/h, for the isotope's tabulated quadrupole moment Q (Stone, IAEA, INDC(NDS)-0833, 2021). A site's number counts its element's sites in the structure's order."], "caution": "Some of these results are doubtful; see the notes after them.", "structure": {"cell": {"a": 9.833, "c": 5.737}, "sites": [["Sr", "2a", 0, 0, 0], ["Mg", "8i", 0.3508, 0, 0], ["Mg", "8j", 0.2814, 0.5, 0], ["Ga", "8f", 0.25, 0.25, 0.25]], "relaxed_in": "r²SCAN", "starting_structure": "a calculated one from the Alexandria database"}, "values": {"sites": {"Sr": {"Vzz_1e21_V_per_m2": -2.21, "asymmetry": 0.0, "isotope": "87Sr", "quadrupole_coupling_size_MHz": 16.3, "highest_NQR_line_MHz": 2.72}, "Mg1": {"Vzz_1e21_V_per_m2": 0.28, "asymmetry": 0.7, "isotope": "25Mg", "quadrupole_coupling_size_MHz": 1.37, "highest_NQR_line_MHz": 0.381}, "Mg2": {"Vzz_1e21_V_per_m2": 0.48, "asymmetry": 0.37, "isotope": "25Mg", "quadrupole_coupling_size_MHz": 2.33, "highest_NQR_line_MHz": 0.681}, "Ga": {"Vzz_1e21_V_per_m2": 3.76, "asymmetry": 0.56, "Vzz_axis": "towards a neighbouring Ga", "isotope": "69Ga", "quadrupole_coupling_size_MHz": 15.6, "highest_NQR_line_MHz": 8.17}}}, "ground_state": {"method": "r²SCAN", "program": "dft", "energy_above_hull_meV_per_atom": 45, "magnetic_order": "none"}, "notes_on_the_results": {"notes": ["By Löwdin's projections, Ga's p orbital along the axis of Vzz holds 0.82 electrons, and the two across it 1.18 each on average. These counts move charge from anions to cations, so they compare only between sites with like neighbours, and to about 0.03 electron. In our tests such counts followed large changes of a gradient, but not always those of about 10%.", "At Sr, Mg1 and Mg2, a coarser mesh of k-points may change the gradient by up to a quarter, or by 0.04 × 10²¹ V/m² where it is small."]}, "run_times": {"this_property": ["r²SCAN single point with electric field gradients (13 atoms, 768 k-points): 12 s on 16 vCPUs (AMD EPYC).", "r²SCAN single point with electric field gradients (13 atoms, 320 k-points): 14 s on 4 vCPUs (AMD EPYC).", "r²SCAN single point (13 atoms, 320 k-points): 27 s on 4 vCPUs (AMD EPYC).", "Together these used 5.9 vCPU-minutes."]}}